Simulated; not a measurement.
{"formula": "Ba3Er2Cu2PtO10", "space_group": "C2/m", "property": "magnetic ground state among collinear orders", "method": {"name": "r²SCAN", "program": "our DFT code", "known_error": "On insulators without a U in our tests, it told rightly whether a magnet has a net moment or is an antiferromagnet in 124 of 135, missed measured ordered moments by 0.4 μB on average, and gave an order to 9 of 22 that really have none. Its competing phases and elements may have used one too. Put on one zero, their energies agreed within 0.13 meV per atom in nine of ten, but about one magnetic run in fifty ended in another state."}, "notes": ["The moments are spins alone, and a site's is that within a sphere whose radius is about 0.4 of its atom's shortest bond.", "A label such as O2 counts that element's sites, in the structure's order.", "The values with spin–orbit coupling rest on a further run, with no atom moved and the spins started along c. All the others leave it out. That run, and the one without it on the same k-points, are VASP's in r²SCAN, since our DFT code can't add it with our PAW files that hold 4f electrons in the core. VASP's hold them there too.", "Er is calculated as trivalent, with its 4f electrons held in the core, so their moment and levels are left out. Its PAW file is pslibrary's, regenerated with an added f projector that was set by agreement with VASP.", "The ground state's values with spin–orbit coupling are our DFT code's without it, plus the changes that VASP finds in r²SCAN, since our DFT code can't add it with our PAW files that hold 4f electrons in the core."], "caution": "Some of these results are doubtful; see the notes after them.", "values": {"magnetic_order_without_4f_moments": "antiferromagnetic", "kind_of_order_is_decided_in_this_method": true, "net_moment_without_4f_moments_μB_per_formula_unit": 0.0, "site_moments_without_4f_moments_μB": {"Cu": [0.61, -0.61], "O2": [0.09, -0.09], "O3": [0.1, -0.1]}, "with_spin_orbit": {"sizes_of_spin_moments_without_4f_moments_μB": {"Cu": 0.61}}, "without_it_on_the_same_k_points": {"sizes_of_spin_moments_without_4f_moments_μB": {"Cu": 0.61}}, "list_of_orders": [{"order": "the ground state's order (spins opposed in all of the Cu–Cu pairs at 3.17 Å, all at 5.46 Å, none at 5.80 Å and all at 5.86 Å)", "energy_meV_per_magnetic_atom": -4.5}, {"order": "spins opposed in all of the Cu–Cu pairs at 3.17 Å, all at 5.46 Å, all at 5.80 Å and half at 5.86 Å", "energy_meV_per_magnetic_atom": -3.5}, {"order": "spins opposed in all of the Cu–Cu pairs at 3.17 Å, none at 5.46 Å, none at 5.80 Å and none at 5.86 Å", "energy_meV_per_magnetic_atom": -3.3}, {"order": "spins opposed in none of the Cu–Cu pairs at 3.17 Å, all at 5.46 Å, none at 5.80 Å and none at 5.86 Å", "energy_meV_per_magnetic_atom": -2.8}, {"order": "parallel spins", "energy_meV_per_magnetic_atom": 0}]}, "structure": {"cell": {"a": 12.417, "b": 5.8, "c": 7.363, "beta": 105.68}, "sites": [["Ba", "2a", 0, 0, 0], ["Ba", "4i", 0.1528, 0, 0.5397], ["Er", "4i", 0.3107, 0, 0.1255], ["Cu", "4i", 0.4104, 0, 0.8004], ["Pt", "2d", 0, 0.5, 0.5], ["O", "4i", 0.3326, 0, 0.4491], ["O", "8j", 0.0183, 0.281, 0.7206], ["O", "8j", 0.184, 0.2714, 0.1262]], "relaxed_in": "r²SCAN", "starting_structure": "a calculated one from the Materials Project"}, "ground_state": {"method": "r²SCAN", "program": "our DFT code", "energy_above_hull_meV_per_atom": 0}, "notes_on_the_results": {"notes": ["By their coarse meshes of k-points, the list's energies can be several meV off.", "Spins are opposed in all of the Cu–Cu pairs at 3.17 Å. The spins form alternating (001) layers, 2.8 to 4.3 Å apart.", "This is the lowest state found from 13 collinear starts. The list's distances and energies, per Cu, are from rougher runs with fewer k-points, on the structure relaxed from parallel spins. With the full k-points, and relaxed only where that promised a gain, this state lies 4.5 meV per Cu below parallel spins. Relaxing this order promised next to no gain, so its structure is the one to which the parallel start relaxed. The list leaves out further states, from −2.4 up.", "Without a U, the gap in r²SCAN of a compound with moments on an open d shell can be several times too narrow."]}}